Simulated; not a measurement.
{"film": "Rh", "face": "Rh(111)", "precursor": "RhCl3", "co_reactants": ["CH3CH2OH"], "about": "A calculated cycle of thermal atomic layer deposition (ALD), in growth on one face of the film itself, so it says nothing of nucleation on another material. Its values are calculated, and use a measurement only where they say so. The precursor and the process may never have been tried, and volatility wasn't calculated. * marks an adsorbed species, (g) a gas and (s) a solid. Formulas show which atoms are joined, and no multiple bonds.", "caveat": "In rev-vdW-DF2's tests of this slab with Cl, CO and an adatom, a finer k-mesh than the energies' moved an energy of adsorption by up to 0.01 eV (0.6%), a wider cell (where the site was the same) by 0.04 eV (2.1%), and more held layers by 0.06 eV (3.0%), where the percentages are of those energies' mean size. The clean slab has no moment in rev-vdW-DF2, but r²SCAN+rVV10 has a magnetic state that is 3 meV an atom lower, which isn't used.", "series": ["Thermal ALD on Rh(111) with CH3CH2OH, in which the metal's precursor changes", "Thermal ALD on Rh(111) from RhCl3, in which the co-reactant changes", "Thermal ALD from RhCl3 and CH3CH2OH, in which the film or its face changes"], "conditions": "RhCl3 at 10 Pa for 2 s, then CH3CH2OH at 100 Pa for 10 s, each followed by 5 s in vacuum. Single RhCl3 units are in equilibrium with larger molecules, which are taken to land as such units with no barrier.", "method": {"slab": "The slab was cut from the crystal at rev-vdW-DF2's lattice (a = 3.811 Å), and is 6.6 Å thick, with its lowest 50% of atoms held.", "dft": "Plane-wave PAW DFT in our DFT code. Each adsorbed fragment and each step was calculated alone on a slab about 11 to 14 Å wide. Learned potentials proposed poses and paths, and rev-vdW-DF2 gave the structures and the adsorbates' harmonic vibrations. r²SCAN+rVV10, optB88-vdW and RPBE are single points on those. optB88-vdW is close kin to rev-vdW-DF2, so their agreement shows little. RPBE has no dispersion, and can leave a molecule unbound on those structures, which acts as a false barrier to its landing, so its kinetics means little for bulky precursors.", "network": "The steps were listed by rule: the loss of each ligand, the scissions of small fragments, chosen transfers of H and of ligands, and the ways to volatile products. A step outside that list may be faster. A metal complex or silane that any of our cycles doses is taken only in the pose in which it lands, even where a step makes it on the face. Some have a form that is lower by 0.2 to about 2 eV, so such a step can be far too slow. A larger ligand breaks down only by the one or two routes that a rough search with the learned potential PET-MAD found easiest, and takes H in one order. That choice matters: for one Ru precursor, adding other cycles' carbon fragments cut the growth 7 to 600 times, and the precursor's own deposition thousands of times.", "rates": "Harmonic transition-state theory, on the adsorbates' own modes less a saddle's lowest, with those under 50 cm⁻¹ raised to that, and ideal gases with their full entropy. There's no tunnelling, and equivalent paths count once. Diffusion and a molecule's landing in its adsorbed state are assumed to have no barrier. An atom joins or leaves a solid, with no barrier, as a bare adatom. On a flat face a lone one usually lies well above the solid, so the last ligand may leave more easily at a real step or island. A metal atom can also do so with one of the face's O, as at a kink, and in a further run with one halogen. Either can give etching, which may or may not be real. Where DFT's layers of a compound film's own elements, or of Al or Zn, gather into islands, atoms also pass straight between those and the solids, which can speed etching as well as growth, though a step's values are a lone adatom's. Other atoms first have to leave theirs.", "simulation": "Our own mean-field rate equations, with 15 sites a nm² and nothing fitted to measurements, ran from the clean face for up to 100 cycles. Residues can go on building up for thousands, so even a growth that isn't marked as still changing may later fall, or stop. By-products never return, one with a metal, Si or B but no C or H leaves no faster than its vapour pressure in that functional allows (where it isn't also a reactant, and the calculated solids and 100 Pa of O2 can make it up; RPBE's is often many powers of ten above the others', and can give false etching), and the face keeps its structure. In a cycle, residues stay on top and block the face, and a solid that their chemical potentials favour is only noted. The precursor was also run by itself, on the steps that all its cycles on this face share, and once more with its metal's carbides, nitrides, oxides and phosphides free to grow and one atomic layer of the film within reach. Any carbon of its own can also become graphite, with no barrier, in a third such run, and in no other. In those three its own O, and its N except on a nitride, are crowded as its other fragments are. No other solid has a surface of its own, so the model can miss the growth of an oxide that ends a real window. The cycles ended sooner only where they repeated exactly, or were very slow to integrate. Any others are marked as still changing if their deposit varied by over 5% plus 0.005 atoms a nm² in the last 30, unless they swing. A swing's mean can depend on the time steps. Bare foreign adatoms that are under 1e-20 a site name no solid, unless the face also holds islands of them, or bare carbon chains.", "crowding": "A fragment's binding weakens as in DFT's layers of it, or of one with the same two or more atoms other than H, and steeply beyond the densest, which a small cell can make too sharp for a large ligand. Any other, and NH3, is raised by the layer's spreading pressure times its van der Waals footprint, and if it's volatile by at most its binding. Any attraction in DFT's layers is left out, unless single atoms gather into islands. A gas with a calculated vapour pressure counts as volatile above 1e-4 Pa, a sharp switch that can itself start or stop the growth. Only this cycle's own layers lend their curves, so another cycle on this face may crowd the same fragment differently. A molecule that may lie on top of the layer takes almost no room, so one that evaporates slowly can pile up past a layer. A metal complex's saddle is raised as its reactants are, and any other by the mean of its two sides. There are no hydrogen bonds between unlike species, so NH3 and H2O are hindered too much. In 5678 of our rev-vdW-DF2 calculations of a fragment or a saddle in a layer of another, made after this rule was chosen, the mean rise was 0.52 eV, and 0.80 eV by this rule, whose mean error was 0.50 eV (77% of the rises' mean size). 40% of those layers were of O, CO, Cl or F, and 75% on pure metals. A full layer can jam, since a step's products need their whole size in it, which can give a false lack of growth. Growth can be very sensitive to those sizes: making one residue 7% smaller cut one cycle's a hundredfold, and giving fragments that differ only in H their own sizes, in place of one, moved some onsets by over 200 K, in several functionals alike. The model also assumes that H crowds only H, that bare metal atoms crowd only each other, that a co-reactant's own O, N, halogen, Si, B, Al or Zn species crowd only each other (but for O beside a halide or oxide precursor), and that all the rest crowd each other. In DFT's layers those groups do crowd each other. The assumption stands in for a real layer's defects and for reactions on top of it, so the groups' amounts can add up to more than a real face holds. One further run has a single group. Where a layer was calculated in two cells, and its lone fragment binds more strongly in the wider one than in the narrower, that gain is left out, as is any smaller repulsion."}, "checks_against_measurements": ["This model missed our pass mark against published processes (70% of each outcome right, and temperatures within 50 K, better than guessing their median and 75% in order). So did an earlier version, whose cases guided its changes. It ran at its own doses, on flat faces, and is fitted to no case, but wasn't built blind to any. Growth counted, self-limited or not, at any temperature that the paper tried, unless one foreign solid stayed favoured. The figures are rev-vdW-DF2's. Its new cases are too few for a pass. Of 6 processes that grew the metal, it grew it in 3, but all of those are just old cases with one more dose. In 6 that grew an oxide or a nitride, it grew no metal, but nothing else either. For 7 precursors, its temperatures of decomposition were a mean 219 K from the published ones (42% of the absolute temperature; +162 K with its sign), or 120 K (23%; +40 K) if their carbon can become graphite, against 85 K for guessing their median. Many of the published ones are only upper bounds, and one is disputed. On the old cases, which are no test of the changes, it grew the metal in 19 of the 24 that did (RPBE in 4, and rev-vdW-DF2 in 2 if every adsorbate crowds every other), and wrongly in 3 of the 11 that didn't. It was off by 78 K (16%; +58 K) in 18 lowest reported temperatures of growth, against 47 K for guessing, and by 267 K (50%; +255 K) in 8 of decomposition, or 126 K (24%; +37 K) with graphite, against 86 K. Temperatures outside 50 to 650 °C count as those ends, and without graphite 9 of the 15 precursors didn't decompose below 650 °C. Most of the processes that grew the metal burn the ligands of Ru, Rh or Ir, and none confirms the model's growth from a chloride, or of a silicide or an aluminide.", "Against the tabulated enthalpies of 26 whole reactions of 12 precursors (halides, carbonyls and RuO₄), for each molecule of precursor, the mean absolute error was 1.57 eV (47% of the mean size) in rev-vdW-DF2, 1.59 (47%) in r²SCAN+rVV10, 1.94 (57%) in optB88-vdW and 1.76 (52%) in RPBE. Every one was too far uphill in every method, so the methods' spread doesn't show this error. VASP repeated three of them in all but RPBE, and was a further 0.05 to 0.36 eV uphill (2% to 13% of the error). In rev-vdW-DF2, 93 differences between them of over 0.3 eV (5.1 on average) were 15% off, and 95% had the right sign. So rev-vdW-DF2 missed our pass mark (0.5 eV and 15%). For 3 that burn two precursors' ligands, the mean absolute error was 5.53 eV (8.9% of the mean size) in rev-vdW-DF2, 4.46 (7.1%) in r²SCAN+rVV10, 5.67 (9.1%) in optB88-vdW and 4.88 (7.8%) in RPBE. So rev-vdW-DF2 missed our pass mark (the same).", "Against 15 barriers of small molecules on Ru, Rh, Ir and NiAl, derived from measurements (three are those of functionals that match molecular beams, one of them RPBE), the mean absolute error was 0.41 eV (46% of the mean size) in rev-vdW-DF2, 0.50 (55%) in r²SCAN+rVV10, 0.35 (39%) in optB88-vdW and 0.16 (18%) in RPBE. On average rev-vdW-DF2 put the 7 from the gas 0.56 eV (77%) too low, the 5 splittings on the surface 0.29 eV (31%) too low and the 3 recombinations 0.28 eV (22%) too high. In rev-vdW-DF2, 29 differences between them of over 0.2 eV (0.87 on average) were 58% off, and 86% had the right sign. So rev-vdW-DF2 missed our pass mark (0.2 eV and 25%, with differences under 50% off and 85% right in sign). RPBE met it. Trends between faces are barely tested. No measured case had a halogen, a precursor or a large ligand, or was on Mo or a silicide.", "Against 9 binding energies of H, O and small molecules on Ru, Rh and Ir, derived from measurements, the mean absolute error was 0.33 eV (29% of the mean size) in rev-vdW-DF2, 0.49 (43%) in r²SCAN+rVV10, 0.33 (29%) in optB88-vdW and 0.29 (25%) in RPBE. In rev-vdW-DF2, all of them were too strong. RPBE's error is mostly that of NH₃ and two alkanes, which it binds too weakly or not at all. In rev-vdW-DF2, 7 differences between them of over 0.2 eV (0.61 on average) were 25% off, and 100% had the right sign. So rev-vdW-DF2 missed our pass mark (0.2 eV and 25%, with differences under 50% off and 85% right in sign). Trends between faces are barely tested. No measured case had a halogen, a precursor or a large ligand, or was on Mo or a compound."], "this_network": {"fragments": 51, "steps": {"with a saddle": 73, "with no saddle on their lowest proposed path": 3, "with an estimated top": 4, "dropped, since a fragment of theirs falls apart by itself": 1}, "layers": 11}, "how_steps_are_given": "Each functional's list is the reaction energy and the barrier (electronic, in eV), and log10 of the rate constant per second at 200, 300 and 400 °C. All are for the bare face, and count from reactants that lie apart, so crowding changes them. A rate is the constant times each reactant's coverage, and a landing's is for one site at its dose's pressure. The bonds and the prefactor are rev-vdW-DF2's, and the prefactor goes with the electronic barrier at 300 °C. The lists of fastest steps rank only scissions, chosen transfers and desorption, and not additions or most other reverse steps, which may be faster.", "cycle": {"simulation": "rev-vdW-DF2's at 225 °C", "outcome": "unlimited growth", "its last cycle's balance for each Rh atom, to two figures, without traces but with side reactions, which an endless supply of gas can make huge": "1.1 [RhCl3]2(g) → Rh(s) + 1.2 RhCl3(g) + 1.5 Cl2(g)", "doubt": "For its gases to leave at 225 °C, the model's crowding has to weaken their binding: Cl2's by at least 2.6 eV and RhCl3's by at least 3.0 eV. On a real face they may stay, or react in another way.", "route": "One closed route along that cycle's net flows, for one unit of Rh. Others run beside it, so its net reaction needn't be the balance. On balance this route takes up no CH3CH2OH.", "net": {"reaction": "1/2 [RhCl3]2(g) → Rh(s) + 3/2 Cl2(g)", "electronic energy, and free energy at 200, 300 and 400 °C with each gas at 1 bar, in eV": {"rev-vdW-DF2": [0.88, 0.34, 0.24, 0.14], "r²SCAN+rVV10": [1.26, 0.71, 0.61, 0.51], "optB88-vdW": [1.01, 0.47, 0.37, 0.27], "RPBE": [1.12, 0.58, 0.48, 0.37]}, "agreement": "The functionals agree on the sign at 300 °C, where they differ by up to 0.37 eV, or 87% of its mean size.", "by_other_methods": {"about": "Enthalpy at 298 K, partly from measurement. The gases and the solid's free atoms are in each method, in Gaussians, with rev-vdW-DF2's vibrations. The atoms condense by their elements' measured enthalpies of sublimation (CRC Handbook, 2000), and a compound forms from its elements in rev-vdW-DF2. It has no spin–orbit coupling, whose lowering of a heavy atom would put deposition further downhill. No rate or simulation uses it. Against the tabulated enthalpies of 12 reductions of gaseous halides and oxides by H₂, the mean absolute error was 0.46 eV (20% of the mean size) in ωB97M-V, 0.55 (23%) in ωB97M(2) and 0.35 (15%) in CCSD(T). So ωB97M-V missed our pass mark (0.5 eV and 15%). On the 26 reactions by which the slabs' methods were checked, the mean absolute error was 0.72 eV (21% of the mean size) in ωB97M-V, 0.85 (25%) in ωB97M(2) and 0.32 (9.4%) in CCSD(T). On the 3 that burn ligands, the mean absolute error was 1.68 eV (2.7% of the mean size) in ωB97M-V, 1.68 (2.7%) in ωB97M(2) and 0.32 (2.1%) in CCSD(T) (on the 1 that gave a value). No scored case had Rh or Ir.", "enthalpy_at_25_°C_eV": {"CCSD(T)": 0.45, "ωB97M-V": 0.31, "ωB97M(2)": 0.72}}}, "doses": [{"dose": "RhCl3", "sum": "1/2 [RhCl3]2(g) → Rh(s) + 3/2 Cl2(g)", "steps": [{"step": "[RhCl3]2(g) → 2 RhCl3*", "times": "1/2", "rev-vdW-DF2": [-7.93, 0.0, 3.6, 3.5, 3.3], "r²SCAN+rVV10": [-8.68, 0.0, 3.6, 3.5, 3.4], "optB88-vdW": [-7.87, 0.0, 3.6, 3.5, 3.3], "RPBE": [-4.94, 0.0, 2.7, 0.6, -0.9]}, {"step": "RhCl3* → RhCl2* + Cl*, with no saddle by assumption", "note": "Many starts of RhCl3* fell apart as they relaxed on the learned potential PET-MAD, so the simulation lets it split and rejoin with no saddle, beside any path that has one. DFT didn't test that.", "reaction_energy_eV": {"rev-vdW-DF2": -0.32, "r²SCAN+rVV10": -0.42, "optB88-vdW": -0.25, "RPBE": -0.26}}, {"step": "RhCl2* → RhCl* + Cl*", "rev-vdW-DF2": [0.17, 0.32, 9.2, 9.8, 10.2], "r²SCAN+rVV10": [0.16, 0.32, 9.2, 9.8, 10.2], "optB88-vdW": [0.18, 0.31, 9.3, 9.9, 10.3], "RPBE": [0.17, 0.29, 9.5, 10.1, 10.5], "bonds_at_the_saddle": "Rh–Cl 3.07 Å", "log10_prefactor": 12.6}, {"step": "RhCl* → Rh* + Cl*", "rev-vdW-DF2": [-0.02, 0.23, 10.1, 10.5, 10.8], "r²SCAN+rVV10": [-0.03, 0.24, 10.0, 10.4, 10.8], "optB88-vdW": [0.03, 0.26, 9.7, 10.2, 10.6], "RPBE": [0.07, 0.32, 9.2, 9.7, 10.2], "bonds_at_the_saddle": "Rh–Cl 2.86 Å", "log10_prefactor": 12.5}, {"step": "2 Cl* → Cl2(g)", "times": "3/2", "note": "No minimum was found for Cl2*, whose pieces stand for it.", "rev-vdW-DF2": [4.38, 4.38, -30.0, -22.0, -16.4], "r²SCAN+rVV10": [5.01, 5.01, -36.7, -27.6, -21.2], "optB88-vdW": [4.31, 4.31, -29.2, -21.4, -15.9], "RPBE": [3.31, 3.31, -18.7, -12.7, -8.5], "log10_prefactor": 16.4}, {"step": "Rh* → Rh(s)", "reaction_energy_eV": {"rev-vdW-DF2": -1.55, "r²SCAN+rVV10": -1.62, "optB88-vdW": -1.47, "RPBE": -1.36}}]}]}, "competing_reactions": {"fastest_steps_of_each_reactant_and_ligand": {"RhCl3*": [{"step": "RhCl3* → RhCl2* + Cl*, with no saddle by assumption", "values": "as above"}, {"step": "RhCl3* → RhCl2* + Cl*", "rev-vdW-DF2": [-0.32, 0.36, 7.6, 8.3, 8.8], "r²SCAN+rVV10": [-0.42, 0.28, 8.5, 9.1, 9.4], "optB88-vdW": [-0.25, 0.37, 7.6, 8.2, 8.7], "RPBE": [-0.26, 0.42, 7.0, 7.8, 8.4], "bonds_at_the_saddle": "Rh–Cl 2.40 Å", "log10_prefactor": 11.5}, {"step": "RhCl3* + H* → RhCl2* + HCl*", "note": "Its top isn't a converged saddle, but is held where a learned potential's was.", "rev-vdW-DF2": [1.2, 1.29, -0.1, 2.4, 4.1], "r²SCAN+rVV10": [1.31, 1.43, -1.6, 1.1, 3.1], "optB88-vdW": [1.18, 1.23, 0.6, 2.9, 4.6], "RPBE": [1.02, 1.02, 3.2, 5.1, 6.5], "log10_prefactor": 13.7}, {"step": "RhCl3* → RhCl3(g)", "rev-vdW-DF2": [4.92, 4.92, -34.0, -25.0, -18.8], "r²SCAN+rVV10": [5.32, 5.32, -38.2, -28.5, -21.7], "optB88-vdW": [4.88, 4.88, -33.6, -24.7, -18.5], "RPBE": [3.1, 3.1, -14.5, -9.0, -5.1], "log10_prefactor": 18.2}], "CH3CH2OH*": [{"step": "CH3CH2OH* → CH3CH2OH(g)", "rev-vdW-DF2": [0.75, 0.75, 8.9, 10.1, 11.0], "r²SCAN+rVV10": [0.95, 0.95, 6.8, 8.4, 9.5], "optB88-vdW": [0.81, 0.81, 8.3, 9.6, 10.5], "RPBE": [-0.05, 0.0, 13.0, 13.1, 13.1], "log10_prefactor": 16.8}, {"step": "CH3CH2OH* → CH3CHOH* + H*", "rev-vdW-DF2": [-0.14, 0.68, 7.4, 8.4, 9.1], "r²SCAN+rVV10": [-0.23, 0.71, 7.0, 8.1, 8.8], "optB88-vdW": [-0.05, 0.77, 6.4, 7.6, 8.4], "RPBE": [0.11, 0.73, 6.8, 7.9, 8.7], "bonds_at_the_saddle": "C–H 1.54 Å", "log10_prefactor": 14.3}, {"step": "CH3CH2OH* → CH3CH2O* + H*", "rev-vdW-DF2": [-0.24, 0.8, 6.5, 7.6, 8.4], "r²SCAN+rVV10": [-0.34, 0.84, 6.0, 7.2, 8.0], "optB88-vdW": [-0.19, 0.85, 6.0, 7.2, 8.0], "RPBE": [-0.02, 0.95, 4.9, 6.2, 7.2], "bonds_at_the_saddle": "O–H 1.54 Å", "log10_prefactor": 14.6}]}, "the_precursor_alone": {"about": "One dose and purge of the precursor on the clean face at 400 °C, in rev-vdW-DF2's simulation.", "gases_given_off_less_taken_up_per_nm2": {"Cl2(g)": 120, "[RhCl3]2(g)": -34, "RhCl3(g)": -18, "Cl(g)": 0.0066}, "left_on_each_nm2": {"Cl*": 7.1}, "doubt": "For its gases to leave at 400 °C, the model's crowding has to weaken their binding: Cl2's by at least 2.1 eV. On a real face they may stay, or react in another way.", "one_of_its_routes": "[RhCl3]2(g) → 2 Rh(s) + 3 Cl2(g)", "steps": [{"step": "[RhCl3]2(g) → 2 RhCl3*", "values": "as above"}, {"step": "RhCl3* → RhCl2* + Cl*, with no saddle by assumption", "times": "2", "values": "as above"}, {"step": "RhCl2* → RhCl* + Cl*", "times": "2", "values": "as above"}, {"step": "RhCl* → Rh* + Cl*", "times": "2", "values": "as above"}, {"step": "2 Cl* → Cl2(g)", "times": "3", "values": "as above"}, {"step": "Rh* → Rh(s)", "times": "2", "values": "as above"}]}, "by_thermodynamics": {"about": "Each reactant's most favourable overall reaction by itself or with the film, whatever its rate, among the calculated solids and this network's gases, by rev-vdW-DF2's free energy at 300 °C.", "RhCl3": "none", "CH3CH2OH": {"reaction": "CH3CH2OH(g) → 1/2 CO2(g) + 3/2 CH4(g)", "electronic energy, and free energy at 200, 300 and 400 °C with each gas at 1 bar, in eV": {"rev-vdW-DF2": [-0.68, -1.36, -1.48, -1.6], "r²SCAN+rVV10": [-0.68, -1.36, -1.48, -1.6], "optB88-vdW": [-0.71, -1.4, -1.52, -1.63], "RPBE": [-0.92, -1.61, -1.72, -1.84]}, "agreement": "The functionals agree on the sign at 300 °C, where they differ by up to 0.24 eV, or 15% of its mean size."}}, "decomposition_in_the_gas": {"method": "Single points in Gaussian bases in our DFT code, on PBE0-D3(BJ) structures, for the single steps that a search with the learned potential OrbMol-v2 found likeliest. Saddles have transition-state theory's rates, and bonds that break without one a ceiling, from rejoining at every collision. The rates are for 10 Pa of the vapour in 100 Pa of N2, and are forward ones alone, so less is lost where the products rejoin. Surfaces, chains and routes of several steps aren't counted, and can be far faster. Against 5 measured rates of silanes' and aluminium alkyls' eliminations at high pressure, the rates were off by a mean factor of 18.1 in ωB97M-V, 19.8 in PBE0-D3(BJ) and 86.0 in r²SCAN-D4. As free-energy barriers, in ωB97M-V, 8 differences between them of over 0.2 eV (0.68 on average) were 29% off, and 100% had the right sign. So ωB97M-V missed our pass mark (tenfold, with differences under 50% off and 85% right in sign). No transition metal's rate was checked, nor the slowing at low pressure. These rates aren't in the simulation.", "RhCl3": {"fastest_at_400_°C": "RhCl3 → RhCl2 + Cl", "doubts": ["These are the rates of the route through single RhCl3 alone, and neither the vapour's rate nor a ceiling on it: at 300 °C it's mostly oligomers, which may decompose far faster by themselves.", "Some of these results are doubtful; see the notes after them."], "log10 of the calculated channels' forward rate per second at 200, 300 and 400 °C": {"ωB97M-V": [-12.2, -7.0, -3.5], "PBE0-D3(BJ)": [-12.3, -7.2, -3.6], "r²SCAN-D4": [-15.4, -9.7, -5.8], "ωB97M(2)": [-15.4, -9.7, -5.7], "CCSD(T)": [-13.5, -8.1, -4.4]}, "notes_on_the_results": {"doubts": ["The splitting of Rh2Cl6 isn't counted as decomposition. In ωB97M-V, under 0.1% of the formula units in 10 Pa are single RhCl3 at 100 °C, and 17.1% at 400 °C. The total lacks their reactions with each other, and the oligomers' own channels.", "The fastest channel, RhCl3 → RhCl2 + Cl, needs a change of spin, so its real rate may be lower by many powers of ten."]}}, "CH3CH2OH": {"fastest_at_400_°C": "CH3CH2OH → C2H4 + H2O", "log10 of the calculated channels' forward rate per second at 200, 300 and 400 °C": {"ωB97M-V": [-16.4, -11.2, -7.5], "PBE0-D3(BJ)": [-16.1, -10.9, -7.2], "r²SCAN-D4": [-14.7, -9.7, -6.2], "ωB97M(2)": [-16.9, -11.6, -7.8], "CCSD(T)": [-17.1, -11.8, -7.9]}}}}, "simulated_growth": {"about": "Simulated every 25 °C. Growth is the metal's atoms a nm² in the last cycle, and counts from 0.15. It's unlimited, as in chemical vapour deposition, if it's over 30 or if a dose of the precursor by itself still deposits over a quarter as much after 200 to 1,900 s of it, on the shared steps, which lack any traps or routes that this cycle's add. That deposit may then still be changing, by tenfold or more. What one reactant deposits otherwise is named at about that share, and etching is a net loss of the metal. Such rates assume an endless supply of gas. Self-limited growth needn't be saturated, since the cycle may clear the residues that stop a reactant by itself. A window is where growth is self-limited, the metal's share of the deposit is within 9 at.% of the film's, the precursor doesn't go on depositing with its residues, and no foreign solid is named. One is named only if it's favoured at the end of every dose (in unlimited growth, of the precursor's), among the elements and the incomplete set of compounds, nearly all binary, that were calculated. The face also has to hold over one atom a nm² of each of its foreign elements, even if only in whole ligands, so a solid may be favoured within a window too. Of several, the one that gains most for each of its atoms is named, though another may be more stable. All four functionals put every checked deposition from a halide, a carbonyl or RuO4 too far uphill, by about half of its enthalpy's mean size, so a lack of growth, or etching, may be false even where they agree.", "doubt": "In rev-vdW-DF2, if it is as volatile as RhI3, RhCl3's dose is over 10,000 times its vapour pressure at 50 to 575 °C, so it would probably just condense there. The model doesn't let it, so any growth there may be false.", "rev-vdW-DF2": {"outcomes": {"50 to 200 °C": "no growth of Rh", "225 to 375 °C": "unlimited growth", "400 to 650 °C": "unlimited growth, with solid C favoured"}, "°C": [100, 150, 200, 250, 300, 350, 400], "Rh in a cycle": [0, 0, 0.037, 0.49, 3.1, 11, 55], "Rh from the precursor alone": [0, 0, 0.014, 0.25, 1.9, 11, 83], "at_200_°C_where_the_cycles_give_no_growth": {"left_on_each_nm2": {"RhCl3*": 3.2, "Cl*": 0.17}, "most_limiting_step": "RhCl* → Rh* + Cl*, in the dose and purge of CH3CH2OH. Its barrier on the bare face is 0.23 eV. Made ten times faster both ways, it raises the growth a few cycles later from 0.037 to 0.076, the most of 5 tried that pile up no residue. Over the last 20 of 200 more cycles the mean growth is 0.076 with that haste, and 0.037 without. It makes a bare adatom, which real growth may not need."}}, "r²SCAN+rVV10": {"outcomes": {"50 to 250 °C": "no growth of Rh", "275 to 425 °C": "unlimited growth", "450 to 650 °C": "unlimited growth, with solid C favoured"}, "°C": [100, 150, 200, 250, 300, 350, 400], "Rh in a cycle": [0, 0, 0, 0.03, 0.68, 2.3, 4.5], "Rh from the precursor alone": [0, 0, 0, 0.013, 0.33, 1.6, 4.5], "at_250_°C_where_the_cycles_give_no_growth": {"left_on_each_nm2": {"RhCl3*": 3.0, "Cl*": 0.57}, "most_limiting_step": "RhCl* → Rh* + Cl*, in the dose and purge of CH3CH2OH. Its barrier on the bare face is 0.24 eV. Made ten times faster both ways, it raises the growth a few cycles later from 0.03 to 0.082, the most of 3 tried that pile up no residue. Over the last 20 of 200 more cycles the mean growth is 0.082 with that haste, and 0.03 without. It makes a bare adatom, which real growth may not need."}}, "optB88-vdW": {"outcomes": {"50 to 225 °C": "no growth of Rh", "250 to 375 °C": "unlimited growth", "400 to 650 °C": "unlimited growth, with solid C favoured"}, "°C": [100, 150, 200, 250, 300, 350, 400], "Rh in a cycle": [0, 0, 0.021, 0.35, 2.3, 8.2, 38], "Rh from the precursor alone": [0, 0, 0.0075, 0.18, 1.3, 8.2, 54], "at_225_°C_where_the_cycles_give_no_growth": {"left_on_each_nm2": {"RhCl3*": 3.0, "Cl*": 0.39}, "most_limiting_step": "RhCl* → Rh* + Cl*, in the dose and purge of CH3CH2OH. Its barrier on the bare face is 0.26 eV. Made ten times faster both ways, it raises the growth a few cycles later from 0.11 to 0.24, the most of 4 tried that pile up no residue. Over the last 20 of 200 more cycles the mean growth is 0.24 with that haste, and 0.11 without. It makes a bare adatom, which real growth may not need."}}, "RPBE": {"outcomes": {"50 to 125 °C": "no growth of Rh", "150 to 550 °C": "unlimited growth", "575 to 650 °C": "unlimited growth, with solid C favoured"}, "°C": [100, 150, 200, 250, 300, 350, 400], "Rh in a cycle": [0.0098, 0.83, 2.0, 5.4, 40, 230, 960], "Rh from the precursor alone": [0.0055, 0.41, 2.0, 5.4, 40, 230, 960], "at_125_°C_where_the_cycles_give_no_growth": {"left_on_each_nm2": {"Cl*": 2.7, "RhCl3*": 1.8}, "most_limiting_step": "2 Cl* → Cl2(g), in the dose and purge of RhCl3. Its barrier on the bare face is 3.31 eV. Made ten times faster both ways, it raises the growth a few cycles later from 0.14 to 0.34, the most of 4 tried that pile up no residue. Over the last 20 of 200 more cycles the mean growth is 0.34 with that haste, and 0.14 without."}}, "rev-vdW-DF2, if every adsorbate crowds every other": {"50 to 200 °C": "no growth of Rh", "225 to 400 °C": "unlimited growth", "425 to 650 °C": "unlimited growth, with solid C favoured"}, "rev-vdW-DF2, if a metal atom can join or leave the film with one halogen, as at a kink": {"50 to 200 °C": "no growth of Rh", "225 to 375 °C": "unlimited growth", "400 to 650 °C": "unlimited growth, with solid C favoured"}}, "one_simulated_cycle": {"about": "Cycle 62 of rev-vdW-DF2's simulation at 225 °C, on each nm². Only the largest amounts are given.", "doses": [{"dose": "RhCl3", "gases_given_off_less_taken_up": {"Cl2(g)": 0.25, "[RhCl3]2(g)": -0.18, "RhCl3(g)": 0.15}, "left_after_its_purge": {"RhCl3*": 3.1, "Cl*": 0.26}}, {"dose": "CH3CH2OH", "gases_given_off_less_taken_up": {"RhCl3(g)": 0.052}, "left_after_its_purge": {"RhCl3*": 3.0, "Cl*": 0.53}}]}, "simulated_window_up_to_400_°C": {"rev-vdW-DF2": "none", "r²SCAN+rVV10": "none", "optB88-vdW": "none", "RPBE": "none", "agreement": "No functional has one.", "rev-vdW-DF2, if every adsorbate crowds every other": "none", "rev-vdW-DF2, if a metal atom can join or leave the film with one halogen, as at a kink": "none"}}